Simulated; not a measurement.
{"material": "amorphous TiO₂ on Ge₇Sn", "family": "amorphous insulators on silicon, germanium and other cubic channels", "design": {"channel": "Ge7Sn", "host": "Ti", "guest": null, "share": 0.3, "nitrogen": 0}, "what": "one periodic stack of amorphous TiO₂ and Ge₇Sn(001), with two interfaces", "formula": "Sn12Ti44Ge76O104", "method": "A stack is periodic, with two abrupt interfaces on Ge₇Sn(001), and has no native oxide, interlayer, hydrogen or fixed charge. The insulator has just enough extra anions to take the electrons of the faces' cut bonds. The channel is an unstrained, ordered cell of eight atoms, and not a random alloy. The insulator was melted and quenched between the faces by the learned potential PET-MAD, with every mass set to 25 u, under restraints that keep the channel whole, its back bonds free of anions, the anions apart and the film unpolarised. Then r²SCAN relaxed it for up to about eight steps at one k-point, with the channel's inner planes held, and lined up the two sides by the potentials at their atoms. The insulator's edges are medians over 6 cells of the glass alone, which PET-MAD quenched and r²SCAN relaxed. They are from PBE0 with 1/ε∞ of exact exchange, in one snapshot of PET-MAD's zero-point and 300 K vibrations. The channel's edges are HSE06's at r²SCAN's lattice, with the valence edge raised as spin–orbit coupling raises r²SCAN's. The code is our DFT code, but for the channel's lattice and spin–orbit shift and the glass's ε∞, which are VASP's.", "check_against_measurements": {"summary": "This method failed its check, against internal photoemission from one group on 12 channels and photoemission from seven groups on silicon. Between channels, a change in the insulator's conduction edge over the channel's valence edge was 0.68 eV off (root mean square), where 0.5 was allowed and predicting no change gives 0.70. A change of insulator was 0.69 eV off for electrons, against 0.64, and 0.87 for holes, against 0.92. Without silica, both were about twice as far off as predicting no change. Against internal photoemission, the conduction edges of insulators other than silica lay 0.5 eV too low on silicon, on average, and 0.5 eV too high on germanium. Barriers for holes were 0.7 eV too high on average, and Al₂O₃'s and HfO₂'s on silicon 0.9 to 2.3 eV too high. Nine of the alloy channels weren't compared, SiGe among them. The channel's gap, which the barrier for electrons subtracts, is unchecked, as are the density, the permittivity and the bonds.", "properties": {}}, "caveats": ["The potential feels no long-range field, and it sets where the ions near the interface end up, and so the interface's dipole. Melting eight pairs again in r²SCAN moved their mean barriers by up to 0.7 eV, and the standard errors leave that out.", "A stack has a gap if r²SCAN gives it over 0.3 eV at its one k-point. The others are averaged in, and the mean is unsound if they are the majority.", "By our own rule, a cell is partly crystallised if its cations' strongest Bragg peak is over half a perfect crystal's. Glassy ones have 0.15 to 0.4 of it, and some lie between.", "The hybrid's gaps of these glasses can miss those of real films by about 2 eV either way. Silica's is 9.9 eV against a measured 8.9 (Afanas'ev and Stesmans, 2000)."], "caution": "Some of these results are doubtful; see the notes after them.", "this_stack": {"electron_barrier_ev": 0.918, "hole_barrier_ev": 3.723, "r2scan_gap_at_one_k_point_ev": 0.319}, "mean_of_all_stacks": {"electron_barrier_ev": 1.301, "hole_barrier_ev": 3.34, "percent_with_a_gap": 90.0}, "partly_crystallised": false, "strongest_bragg_peak_of_the_cations": 0.241, "mean_atom_of_the_channel_faces": {"bonds_to_insulator_anions": 2.125, "bonds_to_insulator_cations": 0.062, "bonds_along_the_face": 0.0, "share_with_under_four_bonds": 0.0}, "largest_force_left_ev_angstrom": 0.072, "quench_ps": 14.4, "structure_from_learned_potential": {"lattice_angstrom": [[11.592, 0.0, 0.0], [0.0, 11.592, 0.0], [0.0, 0.0, 31.815]], "sites_fractional": [["Ge", 0.0346, 0.0163, 0.4536], ["Ge", 0.1687, 0.2487, 0.4779], ["Ge", 0.9747, 0.4813, 0.4539], ["Ge", 0.2656, 0.8065, 0.4682], ["Ge", 0.4671, 0.0036, 0.4458], ["Ge", 0.754, 0.2931, 0.4573], ["Ge", 0.5207, 0.5199, 0.4534], ["Ge", 0.7106, 0.7414, 0.4624], ["Ge", 0.1169, 0.3648, 0.4128], ["Sn", 0.3412, 0.1655, 0.4125], ["Ge", 0.136, 0.8832, 0.4089], ["Sn", 0.3452, 0.6288, 0.4226], ["Ge", 0.6252, 0.386, 0.4062], ["Sn", 0.8695, 0.1304, 0.4156], ["Ge", 0.6136, 0.8781, 0.4112], ["Sn", 0.8685, 0.6439, 0.4129], ["Ge", 0.9981, 0.2487, 0.3645], ["Ge", 0.2546, 0.0057, 0.363], ["Ge", 0.0087, 0.7588, 0.3655], ["Ge", 0.2417, 0.4934, 0.3679], ["Ge", 0.5033, 0.2535, 0.3647], ["Ge", 0.7454, 0.9953, 0.3667], ["Ge", 0.4921, 0.7456, 0.3676], ["Ge", 0.7531, 0.5056, 0.3633], ["Ge", 0.125, 0.125, 0.3203], ["Ge", 0.375, 0.375, 0.3203], ["Ge", 0.125, 0.625, 0.3203], ["Ge", 0.375, 0.875, 0.3203], ["Ge", 0.625, 0.125, 0.3203], ["Ge", 0.875, 0.375, 0.3203], ["Ge", 0.625, 0.625, 0.3203], ["Ge", 0.875, 0.875, 0.3203], ["Ge", 0.0041, 0.9959, 0.2763], ["Ge", 0.2459, 0.2541, 0.2763], ["Ge", 0.0041, 0.4959, 0.2763], ["Ge", 0.2459, 0.7541, 0.2763], ["Ge", 0.5041, 0.9959, 0.2763], ["Ge", 0.7459, 0.2541, 0.2763], ["Ge", 0.5041, 0.4959, 0.2763], ["Ge", 0.7459, 0.7541, 0.2763], ["Ge", 0.125, 0.375, 0.2292], ["Sn", 0.375, 0.125, 0.2292], ["Ge", 0.125, 0.875, 0.2292], ["Sn", 0.375, 0.625, 0.2292], ["Ge", 0.625, 0.375, 0.2292], ["Sn", 0.875, 0.125, 0.2292], ["Ge", 0.625, 0.875, 0.2292], ["Sn", 0.875, 0.625, 0.2292], ["Ge", 0.0041, 0.2541, 0.1822], ["Ge", 0.2459, 0.9959, 0.1822], ["Ge", 0.0041, 0.7541, 0.1822], ["Ge", 0.2459, 0.4959, 0.1822], ["Ge", 0.5041, 0.2541, 0.1822], ["Ge", 0.7459, 0.9959, 0.1822], ["Ge", 0.5041, 0.7541, 0.1822], ["Ge", 0.7459, 0.4959, 0.1822], ["Ge", 0.125, 0.125, 0.1381], ["Ge", 0.375, 0.375, 0.1381], ["Ge", 0.125, 0.625, 0.1381], ["Ge", 0.375, 0.875, 0.1381], ["Ge", 0.625, 0.125, 0.1381], ["Ge", 0.875, 0.375, 0.1381], ["Ge", 0.625, 0.625, 0.1381], ["Ge", 0.875, 0.875, 0.1381], ["Ge", 0.995, 0.0058, 0.0955], ["Ge", 0.2479, 0.25, 0.0936], ["Ge", 0.0115, 0.4909, 0.0932], ["Ge", 0.2469, 0.7539, 0.0915], ["Ge", 0.5061, 0.9982, 0.0906], ["Ge", 0.743, 0.2553, 0.0924], ["Ge", 0.4947, 0.5023, 0.0922], ["Ge", 0.7542, 0.7466, 0.0968], ["Ge", 0.1292, 0.369, 0.045], ["Sn", 0.3721, 0.1319, 0.0394], ["Ge", 0.1214, 0.8896, 0.0521], ["Sn", 0.3713, 0.6262, 0.0386], ["Ge", 0.6233, 0.3815, 0.0472], ["Sn", 0.869, 0.1287, 0.0437], ["Ge", 0.6369, 0.8658, 0.0512], ["Sn", 0.8882, 0.6266, 0.0485], ["Ge", 0.0164, 0.2421, 0.9976], ["Ge", 0.2031, 0.0247, 0.9995], ["Ge", 0.9995, 0.7782, 0.0048], ["Ge", 0.2903, 0.4381, 0.9973], ["Ge", 0.5275, 0.2942, 0.9811], ["Ge", 0.7789, 0.9546, 0.0033], ["Ge", 0.539, 0.7406, 0.9998], ["Ge", 0.7267, 0.5286, 0.0067], ["O", 0.1639, 0.8462, 0.6994], ["Ti", 0.5531, 0.5212, 0.8048], ["Ti", 0.1546, 0.8277, 0.9226], ["O", 0.2123, 0.9455, 0.9526], ["Ti", 0.801, 0.8832, 0.6356], ["Ti", 0.594, 0.2809, 0.8762], ["Ti", 0.9844, 0.2224, 0.5562], ["O", 0.3955, 0.5807, 0.8076], ["O", 0.6595, 0.0516, 0.6955], ["O", 0.8741, 0.9729, 0.7438], ["O", 0.6778, 0.8838, 0.847], ["O", 0.4814, 0.0335, 0.8207], ["Ti", 0.6192, 0.1264, 0.526], ["O", 0.1603, 0.6363, 0.6326], ["O", 0.6082, 0.6306, 0.4773], ["O", 0.1164, 0.2211, 0.5864], ["Ti", 0.8571, 0.9516, 0.5332], ["Ti", 0.2214, 0.305, 0.6133], ["Ti", 0.2667, 0.4053, 0.799], ["O", 0.3288, 0.7469, 0.7529], ["O", 0.5227, 0.3643, 0.931], ["Ti", 0.7257, 0.9442, 0.7377], ["Ti", 0.1942, 0.8571, 0.7546], ["Ti", 0.766, 0.166, 0.6726], ["O", 0.9336, 0.7922, 0.6544], ["O", 0.6514, 0.0358, 0.777], ["Ti", 0.7776, 0.6931, 0.5662], ["Ti", 0.3521, 0.7336, 0.8112], ["Ti", 0.9882, 0.3128, 0.7802], ["O", 0.8933, 0.8705, 0.9823], ["O", 0.285, 0.7555, 0.9051], ["O", 0.5254, 0.6175, 0.7421], ["O", 0.8747, 0.1973, 0.7622], ["O", 0.5154, 0.9116, 0.7295], ["O", 0.512, 0.0885, 0.4898], ["O", 0.2284, 0.8107, 0.5224], ["Ti", 0.401, 0.0785, 0.8671], ["O", 0.5164, 0.8189, 0.9518], ["O", 0.2654, 0.0268, 0.5778], ["O", 0.011, 0.5171, 0.5059], ["O", 0.6625, 0.2229, 0.8236], ["O", 0.4381, 0.2254, 0.8774], ["Ti", 0.5284, 0.319, 0.728], ["Ti", 0.9866, 0.5128, 0.8367], ["O", 0.2503, 0.0743, 0.8489], ["O", 0.7289, 0.5394, 0.5432], ["O", 0.5073, 0.3426, 0.6733], ["O", 0.6954, 0.7934, 0.7633], ["O", 0.8448, 0.408, 0.4769], ["Ti", 0.0504, 0.7783, 0.8314], ["O", 0.7412, 0.6155, 0.7031], ["O", 0.5275, 0.7637, 0.6654], ["O", 0.7184, 0.0096, 0.5178], ["Ti", 0.2684, 0.8653, 0.5739], ["Ti", 0.5593, 0.9399, 0.6724], ["Ti", 0.7365, 0.7616, 0.8181], ["O", 0.6258, 0.4094, 0.7717], ["O", 0.5362, 0.1491, 0.5765], ["O", 0.8964, 0.4853, 0.6508], ["O", 0.4877, 0.4542, 0.5049], ["O", 0.3916, 0.8915, 0.4718], ["O", 0.6304, 0.6268, 0.9821], ["O", 0.4307, 0.969, 0.9071], ["O", 0.2643, 0.5377, 0.4922], ["Ti", 0.624, 0.7125, 0.7124], ["Ti", 0.4043, 0.4535, 0.8991], ["Ti", 0.4374, 0.7616, 0.9024], ["O", 0.0627, 0.8668, 0.8781], ["Ti", 0.6791, 0.0375, 0.8353], ["O", 0.8895, 0.7788, 0.8243], ["O", 0.661, 0.6206, 0.8228], ["O", 0.6305, 0.9057, 0.6184], ["O", 0.0877, 0.973, 0.7832], ["Ti", 0.5602, 0.5303, 0.5523], ["O", 0.4361, 0.0157, 0.6507], ["O", 0.9054, 0.245, 0.673], ["O", 0.2571, 0.254, 0.7867], ["O", 0.4519, 0.6027, 0.9027], ["O", 0.1618, 0.0939, 0.4716], ["O", 0.9031, 0.3524, 0.57], ["O", 0.2122, 0.5337, 0.7571], ["Ti", 0.4044, 0.0648, 0.5972], ["O", 0.8419, 0.8545, 0.5794], ["O", 0.7178, 0.8472, 0.689], ["O", 0.0118, 0.3997, 0.732], ["O", 0.9685, 0.932, 0.4934], ["O", 0.4606, 0.7908, 0.8458], ["O", 0.411, 0.5582, 0.5695], ["O", 0.6152, 0.0945, 0.8876], ["Ti", 0.4684, 0.0338, 0.7627], ["O", 0.0107, 0.6324, 0.697], ["Ti", 0.86, 0.6313, 0.6653], ["O", 0.7597, 0.6933, 0.6251], ["O", 0.1427, 0.8523, 0.6095], ["O", 0.3802, 0.3015, 0.0022], ["Ti", 0.3229, 0.4527, 0.5285], ["O", 0.772, 0.7772, 0.5116], ["O", 0.7026, 0.9747, 0.9561], ["O", 0.5451, 0.422, 0.8517], ["O", 0.2983, 0.4473, 0.9415], ["O", 0.3509, 0.565, 0.677], ["O", 0.568, 0.4045, 0.5876], ["O", 0.0537, 0.1753, 0.8019], ["Ti", 0.5154, 0.79, 0.6042], ["O", 0.5923, 0.6919, 0.5703], ["Ti", 0.7398, 0.2892, 0.7799], ["Ti", 0.3642, 0.5748, 0.7337], ["O", 0.4043, 0.4203, 0.7537], ["Ti", 0.5354, 0.2844, 0.6197], ["O", 0.7861, 0.4595, 0.9631], ["O", 0.6903, 0.2546, 0.5058], ["O", 0.2727, 0.302, 0.5134], ["O", 0.5255, 0.141, 0.9699], ["O", 0.8621, 0.3738, 0.8056], ["Ti", 0.0934, 0.7725, 0.6542], ["O", 0.0811, 0.7358, 0.9605], ["O", 0.7328, 0.2927, 0.9023], ["O", 0.4399, 0.9096, 0.5743], ["Ti", 0.9395, 0.0578, 0.7871], ["O", 0.8307, 0.0297, 0.6464], ["O", 0.3027, 0.003, 0.7637], ["O", 0.3676, 0.2301, 0.616], ["O", 0.4704, 0.1784, 0.7416], ["O", 0.9125, 0.6174, 0.5694], ["O", 0.308, 0.4189, 0.8527], ["O", 0.68, 0.2281, 0.6336], ["O", 0.9104, 0.0846, 0.5568], ["Ti", 0.8518, 0.3774, 0.923], ["Ti", 0.5661, 0.0194, 0.9361], ["O", 0.1373, 0.3484, 0.6583], ["O", 0.0934, 0.406, 0.8145], ["O", 0.6886, 0.2611, 0.7233], ["O", 0.0305, 0.256, 0.5036], ["O", 0.0733, 0.6357, 0.8529], ["O", 0.0809, 0.7438, 0.7681], ["O", 0.8393, 0.046, 0.8297], ["O", 0.3521, 0.7412, 0.6073], ["O", 0.9656, 0.2964, 0.9493], ["O", 0.9065, 0.4747, 0.883], ["O", 0.2203, 0.8096, 0.8199], ["Ti", 0.9876, 0.374, 0.6749], ["Ti", 0.2026, 0.1024, 0.7975], ["O", 0.2479, 0.4455, 0.5888], ["Ti", 0.8851, 0.4832, 0.54], ["O", 0.9418, 0.5733, 0.7858], ["Ti", 0.3012, 0.5897, 0.6216], ["Ti", 0.0567, 0.5934, 0.7483], ["O", 0.1197, 0.1406, 0.9796]]}, "structure_after_r2scan": {"lattice_angstrom": [[11.592, 0.0, 0.0], [0.0, 11.592, 0.0], [0.0, 0.0, 31.815]], "sites_fractional": [["Ge", 0.0321, 0.0127, 0.4521], ["Ge", 0.1675, 0.2428, 0.4746], ["Ge", 0.9719, 0.4791, 0.4526], ["Ge", 0.2645, 0.804, 0.4646], ["Ge", 0.466, 0.9987, 0.4449], ["Ge", 0.7532, 0.2913, 0.4557], ["Ge", 0.5203, 0.5159, 0.4508], ["Ge", 0.7068, 0.7355, 0.4612], ["Ge", 0.1116, 0.364, 0.4129], ["Sn", 0.3463, 0.165, 0.4131], ["Ge", 0.1361, 0.8855, 0.4071], ["Sn", 0.3443, 0.6243, 0.4223], ["Ge", 0.6258, 0.3837, 0.4048], ["Sn", 0.8691, 0.1294, 0.4155], ["Ge", 0.6127, 0.8762, 0.4114], ["Sn", 0.8687, 0.6433, 0.4129], ["Ge", 0.9972, 0.2477, 0.3637], ["Ge", 0.2573, 0.0087, 0.3624], ["Ge", 0.0089, 0.7585, 0.3645], ["Ge", 0.2397, 0.491, 0.3673], ["Ge", 0.5021, 0.2513, 0.3633], ["Ge", 0.7445, 0.9933, 0.3663], ["Ge", 0.4907, 0.7438, 0.3673], ["Ge", 0.7539, 0.5052, 0.3626], ["Ge", 0.125, 0.125, 0.3203], ["Ge", 0.375, 0.375, 0.3203], ["Ge", 0.125, 0.625, 0.3203], ["Ge", 0.375, 0.875, 0.3203], ["Ge", 0.625, 0.125, 0.3203], ["Ge", 0.875, 0.375, 0.3203], ["Ge", 0.625, 0.625, 0.3203], ["Ge", 0.875, 0.875, 0.3203], ["Ge", 0.0041, 0.9959, 0.2763], ["Ge", 0.2459, 0.2541, 0.2763], ["Ge", 0.0041, 0.4959, 0.2763], ["Ge", 0.2459, 0.7541, 0.2763], ["Ge", 0.5041, 0.9959, 0.2763], ["Ge", 0.7459, 0.2541, 0.2763], ["Ge", 0.5041, 0.4959, 0.2763], ["Ge", 0.7459, 0.7541, 0.2763], ["Ge", 0.125, 0.375, 0.2292], ["Sn", 0.375, 0.125, 0.2292], ["Ge", 0.125, 0.875, 0.2292], ["Sn", 0.375, 0.625, 0.2292], ["Ge", 0.625, 0.375, 0.2292], ["Sn", 0.875, 0.125, 0.2292], ["Ge", 0.625, 0.875, 0.2292], ["Sn", 0.875, 0.625, 0.2292], ["Ge", 0.0041, 0.2541, 0.1822], ["Ge", 0.2459, 0.9959, 0.1822], ["Ge", 0.0041, 0.7541, 0.1822], ["Ge", 0.2459, 0.4959, 0.1822], ["Ge", 0.5041, 0.2541, 0.1822], ["Ge", 0.7459, 0.9959, 0.1822], ["Ge", 0.5041, 0.7541, 0.1822], ["Ge", 0.7459, 0.4959, 0.1822], ["Ge", 0.125, 0.125, 0.1381], ["Ge", 0.375, 0.375, 0.1381], ["Ge", 0.125, 0.625, 0.1381], ["Ge", 0.375, 0.875, 0.1381], ["Ge", 0.625, 0.125, 0.1381], ["Ge", 0.875, 0.375, 0.1381], ["Ge", 0.625, 0.625, 0.1381], ["Ge", 0.875, 0.875, 0.1381], ["Ge", 0.9957, 0.0048, 0.0965], ["Ge", 0.2536, 0.247, 0.092], ["Ge", 0.0105, 0.4904, 0.0941], ["Ge", 0.2468, 0.7556, 0.0928], ["Ge", 0.5047, 0.9938, 0.0929], ["Ge", 0.7399, 0.2578, 0.0923], ["Ge", 0.4957, 0.5002, 0.091], ["Ge", 0.7554, 0.7449, 0.097], ["Ge", 0.1317, 0.3743, 0.0459], ["Sn", 0.3911, 0.1283, 0.0408], ["Ge", 0.1249, 0.8917, 0.0536], ["Sn", 0.3714, 0.6334, 0.0387], ["Ge", 0.618, 0.377, 0.0439], ["Sn", 0.87, 0.1297, 0.0452], ["Ge", 0.6384, 0.8674, 0.0529], ["Sn", 0.8865, 0.6224, 0.0481], ["Ge", 0.0229, 0.24, 0.0018], ["Ge", 0.2147, 0.0255, 0.0025], ["Ge", 0.0009, 0.7791, 0.009], ["Ge", 0.2753, 0.4633, 0.9939], ["Ge", 0.4978, 0.277, 0.9863], ["Ge", 0.7808, 0.9553, 0.0058], ["Ge", 0.5439, 0.7419, 0.0015], ["Ge", 0.7262, 0.5248, 0.0055], ["O", 0.1711, 0.8321, 0.6982], ["Ti", 0.5692, 0.502, 0.8129], ["Ti", 0.1595, 0.8218, 0.9269], ["O", 0.2131, 0.9447, 0.9545], ["Ti", 0.8068, 0.8775, 0.6327], ["Ti", 0.5947, 0.2582, 0.8826], ["Ti", 0.9842, 0.2145, 0.5527], ["O", 0.4233, 0.5686, 0.8042], ["O", 0.6646, 0.0449, 0.694], ["O", 0.8789, 0.9586, 0.7418], ["O", 0.6878, 0.8725, 0.8433], ["O", 0.4871, 0.0198, 0.8185], ["Ti", 0.6214, 0.1181, 0.5236], ["O", 0.1606, 0.6287, 0.6283], ["O", 0.6069, 0.623, 0.4779], ["O", 0.1175, 0.2096, 0.5829], ["Ti", 0.8553, 0.9432, 0.5292], ["Ti", 0.2235, 0.2951, 0.6083], ["Ti", 0.2695, 0.3905, 0.7967], ["O", 0.3359, 0.7355, 0.7513], ["O", 0.505, 0.3514, 0.9333], ["Ti", 0.7292, 0.9337, 0.7358], ["Ti", 0.2027, 0.8403, 0.7528], ["Ti", 0.7693, 0.1598, 0.6713], ["O", 0.9402, 0.7851, 0.6522], ["O", 0.6577, 0.0298, 0.7747], ["Ti", 0.7803, 0.6847, 0.564], ["Ti", 0.3636, 0.717, 0.8093], ["Ti", 0.9872, 0.2984, 0.7742], ["O", 0.8947, 0.8695, 0.9859], ["O", 0.2915, 0.7466, 0.912], ["O", 0.5263, 0.6064, 0.7309], ["O", 0.8743, 0.1825, 0.7597], ["O", 0.5258, 0.9014, 0.7273], ["O", 0.507, 0.0809, 0.4909], ["O", 0.2304, 0.8051, 0.5202], ["Ti", 0.4, 0.0595, 0.8641], ["O", 0.5227, 0.8167, 0.9521], ["O", 0.2699, 0.0204, 0.5749], ["O", 0.0128, 0.5091, 0.5049], ["O", 0.6708, 0.2122, 0.8258], ["O", 0.4408, 0.203, 0.8759], ["Ti", 0.5297, 0.3086, 0.7261], ["Ti", 0.9898, 0.4917, 0.8344], ["O", 0.2486, 0.0556, 0.8465], ["O", 0.731, 0.5319, 0.5423], ["O", 0.5107, 0.3303, 0.671], ["O", 0.6997, 0.7815, 0.761], ["O", 0.8413, 0.4074, 0.4762], ["Ti", 0.0609, 0.7591, 0.8324], ["O", 0.7527, 0.6104, 0.7015], ["O", 0.532, 0.7597, 0.662], ["O", 0.7183, 0.0013, 0.5113], ["Ti", 0.2729, 0.8593, 0.5707], ["Ti", 0.5658, 0.9337, 0.6692], ["Ti", 0.748, 0.7494, 0.8158], ["O", 0.6202, 0.3939, 0.7739], ["O", 0.5438, 0.1407, 0.5758], ["O", 0.9032, 0.4779, 0.648], ["O", 0.4882, 0.4453, 0.5018], ["O", 0.395, 0.8814, 0.4696], ["O", 0.6334, 0.629, 0.9828], ["O", 0.4363, 0.9519, 0.9033], ["O", 0.2636, 0.5261, 0.4883], ["Ti", 0.6319, 0.7048, 0.7092], ["Ti", 0.4042, 0.4498, 0.9006], ["Ti", 0.4417, 0.7564, 0.9035], ["O", 0.0729, 0.8456, 0.8791], ["Ti", 0.6892, 0.0279, 0.8334], ["O", 0.9, 0.7687, 0.8218], ["O", 0.6798, 0.6078, 0.8246], ["O", 0.6365, 0.9005, 0.6159], ["O", 0.0955, 0.9573, 0.7822], ["Ti", 0.5612, 0.5238, 0.5482], ["O", 0.4415, 0.0093, 0.6484], ["O", 0.9107, 0.2376, 0.6716], ["O", 0.2678, 0.237, 0.7865], ["O", 0.4618, 0.5969, 0.9011], ["O", 0.157, 0.0869, 0.4728], ["O", 0.9069, 0.345, 0.5693], ["O", 0.2194, 0.5262, 0.7578], ["Ti", 0.4089, 0.0578, 0.5947], ["O", 0.8461, 0.8491, 0.577], ["O", 0.723, 0.841, 0.6863], ["O", 0.0183, 0.3898, 0.7281], ["O", 0.9676, 0.9208, 0.4907], ["O", 0.4629, 0.7795, 0.8458], ["O", 0.4122, 0.5507, 0.5656], ["O", 0.6285, 0.0779, 0.8852], ["Ti", 0.4758, 0.0219, 0.7607], ["O", 0.0182, 0.6237, 0.6952], ["Ti", 0.868, 0.6246, 0.6625], ["O", 0.7654, 0.6878, 0.6233], ["O", 0.1498, 0.8482, 0.6085], ["O", 0.3587, 0.3367, 0.0004], ["Ti", 0.3236, 0.4428, 0.5248], ["O", 0.7717, 0.7699, 0.5105], ["O", 0.7069, 0.9718, 0.958], ["O", 0.5572, 0.4056, 0.8572], ["O", 0.2873, 0.469, 0.9372], ["O", 0.3485, 0.5536, 0.6723], ["O", 0.5683, 0.3981, 0.585], ["O", 0.0607, 0.1629, 0.7934], ["Ti", 0.517, 0.7821, 0.6023], ["O", 0.5944, 0.6829, 0.5691], ["Ti", 0.7398, 0.2741, 0.7797], ["Ti", 0.3718, 0.5588, 0.729], ["O", 0.3996, 0.4059, 0.7473], ["Ti", 0.5392, 0.277, 0.6167], ["O", 0.7908, 0.4718, 0.9591], ["O", 0.6885, 0.248, 0.5037], ["O", 0.2693, 0.294, 0.5123], ["O", 0.5301, 0.1364, 0.9583], ["O", 0.8631, 0.3617, 0.8011], ["Ti", 0.0995, 0.7649, 0.6514], ["O", 0.0819, 0.7341, 0.9642], ["O", 0.7288, 0.2776, 0.9108], ["O", 0.4438, 0.903, 0.5723], ["Ti", 0.9476, 0.0421, 0.7844], ["O", 0.8346, 0.0237, 0.6446], ["O", 0.3099, 0.9874, 0.7617], ["O", 0.371, 0.2233, 0.6122], ["O", 0.4746, 0.1674, 0.7402], ["O", 0.9154, 0.6106, 0.5671], ["O", 0.3184, 0.4123, 0.8489], ["O", 0.686, 0.2233, 0.6323], ["O", 0.9053, 0.0788, 0.5526], ["Ti", 0.8519, 0.3683, 0.9252], ["Ti", 0.5716, 0.0054, 0.9343], ["O", 0.1434, 0.3379, 0.6543], ["O", 0.0958, 0.3874, 0.8108], ["O", 0.6905, 0.2559, 0.722], ["O", 0.027, 0.2529, 0.501], ["O", 0.0753, 0.6136, 0.8523], ["O", 0.0882, 0.7307, 0.7674], ["O", 0.8505, 0.0352, 0.8279], ["O", 0.3552, 0.7326, 0.6041], ["O", 0.9636, 0.2943, 0.9543], ["O", 0.9098, 0.4449, 0.8796], ["O", 0.2288, 0.7846, 0.8206], ["Ti", 0.9939, 0.3653, 0.6708], ["Ti", 0.2094, 0.0865, 0.7944], ["O", 0.2487, 0.4377, 0.5853], ["Ti", 0.8875, 0.4743, 0.5382], ["O", 0.9479, 0.5591, 0.7837], ["Ti", 0.3013, 0.58, 0.6171], ["Ti", 0.0634, 0.5819, 0.7467], ["O", 0.1227, 0.1365, 0.9836]]}, "definitions": "The barrier for holes is the channel's valence edge less the insulator's, and that for electrons is the insulator's conduction edge less the channel's. By our own rule, the glass's valence edge passes over one filled level for every 20 anions, which in oxides usually puts it 0.2 to 0.7 eV under the highest, and with nitrogen can put it further. Its conduction edge passes over up to as many empty levels that are spread over fewer than ten atoms.", "notes_on_the_results": {"caveats": ["The channel has next to no gap in this calculation, and any that the real one has would lower the barrier for electrons."]}, "run_times": ["r²SCAN and HSE06 on the channel's crystal in our DFT code (8 atoms): 55 s on 16 vCPUs (Intel Xeon).", "melt, quench and vibrations of the glass with PET-MAD, 6 runs (105 atoms): 1,273 to 3,228 s each on 4 vCPUs (AMD EPYC, Intel Xeon).", "r²SCAN relaxation of the glass in our DFT code, 6 runs (105 atoms): 143 to 1,404 s each on 16 vCPUs (AMD EPYC, Intel Xeon).", "levels of the glass in our DFT code, once with HSE06 and twice with dielectric-dependent PBE0, 6 runs (105 atoms): 282 to 732 s each on 16 vCPUs (AMD EPYC).", "melt and quench of the insulator on the channel with PET-MAD, 10 runs (236 atoms): 845 to 1,771 s each on 16 vCPUs (AMD EPYC, Intel Xeon).", "r²SCAN relaxation of the stack in our DFT code, 10 runs (236 atoms): 274 to 532 s each on 16 vCPUs (AMD EPYC, Intel Xeon)."]}